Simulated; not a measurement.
{"formula": "Ca3Zn2Ge3", "space_group": "Cmcm", "property": "electric field gradients and quadrupole couplings", "method": {"name": "r²SCAN", "program": "dft", "known_error": "In our tests on 74 crystals, 83 quadrupole couplings of various elements lay typically 10% from the measured ones, and within 25% four times in five, though small ones can be far off."}, "notes": ["The gradients are for atoms at rest. Vzz is the tensor's principal value of largest size. A coupling is the size of eQVzz/h, for the isotope's tabulated quadrupole moment Q (Stone, IAEA, INDC(NDS)-0833, 2021). A site's number counts its element's sites in the structure's order."], "caution": "Some of these results are doubtful; see the notes after them.", "values": {"sites": {"Ca1": {"Vzz_1e21_V_per_m2": 1.17, "asymmetry": 0.47, "isotope": "43Ca", "quadrupole_coupling_size_MHz": 1.15, "highest_NQR_line_MHz": 0.241}, "Ca2": {"Vzz_1e21_V_per_m2": 2.08, "asymmetry": 0.2, "isotope": "43Ca", "quadrupole_coupling_size_MHz": 2.05, "highest_NQR_line_MHz": 0.437}, "Zn": {"Vzz_1e21_V_per_m2": -1.83, "asymmetry": 0.02, "Vzz_axis": "towards a neighbouring Ge", "isotope": "67Zn", "quadrupole_coupling_size_MHz": 5.39, "highest_NQR_line_MHz": 1.62}, "Ge1": {"Vzz_1e21_V_per_m2": -9.02, "asymmetry": 0.35, "isotope": "73Ge", "quadrupole_coupling_size_MHz": 42.8, "highest_NQR_line_MHz": 7.06}, "Ge2": {"Vzz_1e21_V_per_m2": 8.8, "asymmetry": 0.63, "isotope": "73Ge", "quadrupole_coupling_size_MHz": 41.7, "highest_NQR_line_MHz": 6.72}}}, "structure": {"cell": {"a": 4.467, "b": 10.588, "c": 14.52}, "sites": [["Ca", "4c", 0, 0.1289, 0.25], ["Ca", "8f", 0, 0.4081, 0.1102], ["Zn", "8f", 0, 0.2906, 0.5945], ["Ge", "4c", 0, 0.8277, 0.25], ["Ge", "8f", 0, 0.1111, 0.0362]], "relaxed_in": "r²SCAN", "starting_structure": "a calculated one from the Alexandria database"}, "ground_state": {"method": "r²SCAN", "program": "dft", "energy_above_hull_meV_per_atom": 49, "magnetic_order": "none"}, "notes_on_the_results": {"notes": ["Among the atoms of Zn, Vzz lies along 2 different directions.", "At Ca1, Ca2, Ge1 and Ge2, a coarser mesh of k-points may change the gradient by up to a quarter, or by 0.04 × 10²¹ V/m² where it is small."]}, "run_times": {"this_property": ["r²SCAN single point with electric field gradients, 2 runs (16 atoms): 15 s (288 k-points) and 23 s (648 k-points) on 16 vCPUs (AMD EPYC)."]}}